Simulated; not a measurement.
{"step": "CH3CH(CH3)NCH* → CH3CH(CH3)N* + CH*", "face": "NiAl(110)", "about": "Part of a network of reactions for the thermal atomic layer deposition of NiAl on itself. The slab was cut from the crystal at rev-vdW-DF2's lattice (a = 2.881 Å), and is 6.2 Å thick, with its lowest 50% of atoms held and Al and Ni outermost. In rev-vdW-DF2 it had the lowest surface energy of 8 endings of 5 low-index faces that aren't polar, each in its smallest cell, at chemical potentials midway between those of the film's equilibria with its two neighbouring solids. In rev-vdW-DF2's tests of this slab with Cl, CO and an adatom, a finer k-mesh than the energies' moved an energy of adsorption by up to 0.02 eV (1.2%), a wider cell (where the site was the same) by 0.01 eV (1.1%), and more held layers by 0.04 eV (2.9%), where the percentages are of those energies' mean size.", "method": "Plane-wave PAW DFT in our DFT code. rev-vdW-DF2 made the structures and vibrations, from starts that learned potentials proposed, and r²SCAN+rVV10, optB88-vdW and RPBE are single points on those structures. optB88-vdW is close kin to rev-vdW-DF2, so their agreement shows little, and RPBE has no dispersion, so it binds large fragments too weakly. A star marks what is adsorbed. Each fragment is alone in its cell on a clean face, where a film that grows is crowded and rough. Energies are electronic, with no zero-point energy unless they say so. The slab is Al32Ni32, with its lowest 32 atoms held, in a cell of 0.94 nm² by 25 Å, with a dipole correction. Its k-mesh is 2×2 shifted for structures and 3×3 for energies, which are extrapolated from a Gaussian smearing of 0.2 eV. Each energy had a search for lower electronic states. rev-vdW-DF2's also tested for a magnet, and the other methods have spin only where it found one. Wavenumbers are with the slab held still, so by the reduced mass the stretch of a bond to one of its atoms is too low, by up to about half where that atom is much the lighter. Reactants and products are each at their lowest found, and apart, from runs that aren't among those timed here. Atoms count as bonded within 1.22 times the sum of their covalent radii plus 0.1 Å, and hollows of different stacking aren't told apart.", "search": "The learned potential PET-MAD began 18 scans and 40 guesses with the bonds half made, and refined the lowest, which it also tried at 24 other places. Another learned potential climbed from 32 copies of the lowest tops. DFT tried 3 of the lowest paths, and a lower one may exist. Moves between sites and conformers are taken to be faster than the step. One calculator jumped between all these structures, which is the likely cause of any warning on its trajectory's energy.", "known_errors": ["Against 15 barriers of small molecules on Ru, Rh, Ir and NiAl, derived from measurements (three are those of functionals that match molecular beams, one of them RPBE), the mean absolute error was 0.41 eV (46% of the mean size) in rev-vdW-DF2, 0.50 (55%) in r²SCAN+rVV10, 0.35 (39%) in optB88-vdW and 0.16 (18%) in RPBE. On average rev-vdW-DF2 put the 7 from the gas 0.56 eV (77%) too low, the 5 splittings on the surface 0.29 eV (31%) too low and the 3 recombinations 0.28 eV (22%) too high. In rev-vdW-DF2, 29 differences between them of over 0.2 eV (0.87 on average) were 58% off, and 86% had the right sign. So rev-vdW-DF2 missed our pass mark (0.2 eV and 25%, with differences under 50% off and 85% right in sign). RPBE met it. Trends between faces are barely tested. No measured case had a halogen, a precursor or a large ligand, or was on Mo or a silicide.", "A random 162 steps were searched again on PET-MAD alone, about three times as hard and from another seed. In rev-vdW-DF2 its top was over 0.1 eV lower (about 14% of a typical barrier) in 24, and that much higher in 11. Only 10 of the lower ones were converged saddles that lead to the products, and those were at most 0.5 eV lower.", "As a test of the program alone, VASP made r²SCAN+rVV10 single points on the same structures for 1099 steps of smaller fragments without spin. Its barriers differed from our DFT code's by a mean 0.004 eV (0.6% of their mean size), and by at most 0.03."], "outcome": "The top is a saddle that was converged on DFT's forces, with a negative curvature along its mode. DFT relaxations from its two sides gave the structures before and after it. Those could stop at 0.05 eV/Å, so either may be a shelf and no true minimum.", "top_above_the_reactants_eV": {"rev-vdW-DF2": 1.04, "r²SCAN+rVV10": 1.08, "optB88-vdW": 1.02, "RPBE": 1.16, "range": "0.14 eV, 13% of their mean size (0.06 eV without RPBE)"}, "reaction_energy_eV": {"rev-vdW-DF2": -0.19, "r²SCAN+rVV10": -0.22, "optB88-vdW": -0.29, "RPBE": -0.16, "range": "0.13 eV, 60% of their mean size (0.10 eV without RPBE)", "signs": "agree"}, "rates": {"about": "By transition-state theory, at kT/h over the highest in free energy of the top and the two sides, with no tunnelling, diffusion or count of equivalent paths. Where two fragments meet, a constant is per site, and is to be multiplied by both coverages. The adsorbate's atoms vibrate harmonically on a rigid slab, with imaginary modes and those under 50 cm⁻¹ raised to that, which understates the entropy of what is loosely bound.", "°C": [200, 300, 400], "forward": {"rev-vdW-DF2_zero_point_change_to_the_top_eV": -0.07, "rev-vdW-DF2_prefactor_over_the_top_at_300_°C_per_s": "4.2e+12", "log10_rate_constant_per_s": {"rev-vdW-DF2": [2.2, 4.0, 5.3], "r²SCAN+rVV10": [1.8, 3.7, 5.1], "optB88-vdW": [2.4, 4.2, 5.5], "RPBE": [0.9, 3.0, 4.5], "range": [1.5, 1.2, 1.0], "range_without_RPBE": [0.6, 0.5, 0.4]}}, "backward": {"rev-vdW-DF2_zero_point_change_to_the_top_eV": 0.0, "rev-vdW-DF2_prefactor_over_the_top_at_300_°C_per_s": "5.1e+12", "log10_rate_constant_per_s": {"rev-vdW-DF2": [-0.5, 1.8, 3.5], "r²SCAN+rVV10": [-1.2, 1.3, 3.0], "optB88-vdW": [-1.4, 1.1, 2.9], "RPBE": [-1.4, 1.1, 2.8], "range": [0.9, 0.7, 0.7], "range_without_RPBE": [0.9, 0.7, 0.6]}}}, "in_rev-vdW-DF2": {"apart": {"CH3CH(CH3)NCH*": "C to 1 Al and 2 Ni; N to 1 Al and 1 Ni", "CH3CH(CH3)N*": "N to 2 Al and 1 Ni", "CH*": "C to 2 Al and 2 Ni"}, "along_the_path": {"before": {"eV_against_the_top_on_the_structures_mesh": -0.93, "parting_C1–N3_Å": 1.39, "bonded": "C to 1 Al and 2 Ni; N to 1 Al and 1 Ni"}, "top": {"eV_against_the_top_on_the_structures_mesh": 0.0, "parting_C1–N3_Å": 1.87, "bonded": "C to 2 Al and 2 Ni; N to 2 Al and 1 Ni"}, "after": {"eV_against_the_top_on_the_structures_mesh": -0.73, "parting_C1–N3_Å": 2.67, "bonded": "C to 2 Al and 2 Ni; N to 2 Al and 1 Ni"}}, "at_the_top": {"bonds_to_the_slab_Å": {"C1–Ni(s)": [1.92, 1.94], "C1–Al(s)": [2.21, 2.36], "N3–Al(s)": [1.94, 2.14], "N3–Ni(s)": [1.99]}, "own_bonds_Å": {"C1–N3": 1.87, "N3–C4": 1.49, "C4–C6": 1.53, "C4–C10": 1.53}, "bader_charge_e": -1.82, "bader_charges_e": {"C1": -0.82, "N3": -1.39, "C4": 0.33, "C6": 0.02, "C10": 0.01}, "work_function_eV": {"clean": 4.89, "with_it": 4.11}, "d_band_centre_of_the_bonded_atoms_when_clean_eV": -1.53, "largest_move_of_a_slab_atom_Å": 0.4, "wavenumbers_cm-1": "442i 59 84 110 195 242 251 275 301 401 447 496 532 572 734 826 905 922 927 1045 1094 1114 1145 1298 1313 1348 1367 1417 1425 1437 1442 2886 2918 2928 2980 2985 2996 3002 3011", "structure_Å": "C1 0.00 0.00 1.00; H2 -0.06 0.23 2.07; N3 0.40 -1.81 1.26; C4 0.35 -2.05 2.73; H5 0.83 -1.18 3.21; C6 -1.08 -2.18 3.24; H7 -1.08 -2.31 4.33; H8 -1.58 -3.05 2.78; H9 -1.67 -1.29 3.00; C10 1.18 -3.29 3.09; H11 0.73 -4.21 2.70; H12 2.20 -3.22 2.69; H13 1.24 -3.38 4.19; Al(s) -1.59 1.16 0.00; Al(s) 1.81 -1.21 0.07; Ni(s) -1.08 -1.29 0.03; Ni(s) 1.05 1.19 -0.09; Al(s) 0.10 -3.50 -0.01"}}, "run_times": ["a search for a fragment's poses with the learned potential PET-MAD (77 atoms): 744 s on 16 vCPUs (AMD EPYC).", "a search for a step's saddles with the learned potential PET-MAD (77 atoms): 883 s on 16 vCPUs (AMD EPYC).", "rev-vdW-DF2 search for a saddle and its ends in our DFT code, with the learned potential PET-MAD choosing the steps (77 atoms): 572 s on 16 vCPUs (AMD EPYC).", "rev-vdW-DF2 relaxation of a slab in our DFT code (64 atoms): 23 s on 16 vCPUs (AMD EPYC).", "rev-vdW-DF2 single point on a slab in our DFT code, with a search for lower electronic states, 3 runs (64 to 77 atoms): 12 to 207 s each on 16 vCPUs (AMD EPYC).", "r²SCAN+rVV10 single point on a slab in our DFT code, with a search for lower electronic states, 2 runs (64 to 77 atoms): 68 to 144 s each on 16 vCPUs (AMD EPYC).", "optB88-vdW single point on a slab in our DFT code, with a search for lower electronic states, 2 runs (64 to 77 atoms): 25 to 47 s each on 16 vCPUs (AMD EPYC).", "RPBE single point on a slab in our DFT code, with a search for lower electronic states, 2 runs (64 to 77 atoms): 17 to 43 s each on 16 vCPUs (AMD EPYC).", "searches for saddles and their ends with a learned potential, and not DFT (77 atoms): 9 s on one shared H100.", "rev-vdW-DF2 force constants of an adsorbate by finite differences in our DFT code, 3 runs (77 atoms): 272 to 408 s each on 16 vCPUs (AMD EPYC)."]}